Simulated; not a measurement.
{"formula": "CsCuPo", "space_group": "C2/m", "property": "refractive index and optical absorption", "method": {"name": "r²SCAN+rVV10 by independent particles, moved to HSE06's gap, without excitons, local fields, phonons or spin–orbit coupling", "program": "dft", "known_error": "In our tests on 54 crystals with direct gaps over 1.2 eV, it missed the refractive index measured below the gap by 3% on average, while Abbe numbers were about a quarter too high, and absorption near the edge was often only half the measured."}, "notes": ["If p, d or f levels of Po form a band edge, spin–orbit coupling mixes them, which can shrink the spread between polarisations.", "The onsets share the error of HSE06's gap. We have no test against measurement on compounds of Po or At, and in our tests on 56 of Tl, Pb or Bi, HSE06 without spin–orbit coupling missed the measured gap by 0.5 eV on average, and was usually too wide.", "The remaining notes are on the crystal's structure and ground state.", "Rough estimates, from structures that learned potentials relaxed, put some other structures of this formula higher, and DFT didn't calculate them.", "Nearly all the compounds of Po from which the hull is built are copies of like elements' compounds, so a missing competing phase is likelier than usual.", "The ground state's two gaps alone don't show whether spin–orbit coupling has inverted the bands.", "Without spin–orbit coupling, the gap in r²SCAN+rVV10 of a compound of Pb, Bi or Po can be far wider than the real one, as it is in PbTe and Bi₂Te₃."], "caution": "Some of these results are doubtful; see the notes after them.", "structure": {"cell": {"a": 14.709, "b": 4.442, "c": 6.838, "beta": 103.5}, "sites": [["Cs", "4i", 0.1009, 0, 0.2923], ["Cu", "4i", 0.2198, 0, 0.9244], ["Po", "4i", 0.3735, 0, 0.225]], "relaxed_in": "r²SCAN+rVV10", "starting_structure": "a guess, made by putting other elements into another crystal's structure, with its cell estimated from like compounds, by learned potentials and a fit to DFT's volumes"}, "values": {"refractive_index_at_long_wavelengths": 2.57, "electronic_permittivity": 6.6, "refractive_index_at_589_nm": 2.84, "refractive_index_at_589_nm_by_polarisation": {"at 32° from c": 2.35, "along b": 3.06, "at 46° from a": 3.1}, "birefringence_at_long_wavelengths": 0.615, "birefringence_at_589_nm": 0.747, "abbe_number": null, "onset_of_direct_absorption_at_1_per_μm_eV": 0.97, "onset_above_band_gap_eV": 0.14, "onset_of_direct_absorption_at_10_per_μm_eV": 2.42, "direct_absorption_at_589_nm_per_μm": 7.8, "efficiency_of_an_ideal_solar_cell_0.5_μm_thick_by_direct_absorption_percent": 22.9}, "ground_state": {"method": "r²SCAN+rVV10", "program": "dft", "energy_above_hull_meV_per_atom": 77, "magnetic_order": "none"}, "notes_on_the_results": {"notes": ["Every transition is moved up by 0.43 eV, which makes the least direct gap 0.92 eV, as in HSE06. The band gap in HSE06 is 0.82 eV, and without phonons nothing is absorbed between the two.", "The transition across r²SCAN+rVV10's least direct gap, at Γ, is allowed: its Kane energy 2|p|²/m is 1.19 eV, as a mean over polarisations.", "Some polarisation reaches 1 per μm at 0.92 eV, and at 2.66 eV all of them do, a spread of 1.74 eV. The first polarisation lies along b and the last at 32° from c, 90° apart.", "Up to 8 eV, the mean ε₂, smoothed by 0.1 eV, has peaks of 7.9 at 4.0 eV and 7.9 at 4.7 eV.", "Light of 589 nm lies above the direct gap, so the index there is the real part of a complex one, which we haven't tested and which can change fast with the wavelength. The mean index doesn't rise from 656 nm to 486, where it is 2.82 and 2.79, so it has no Abbe number.", "Sunlight (AM1.5G) offers 53.0 mA/cm² above the band gap of 0.82 eV, of which a film 500 nm thick on a mirror, with no reflection at its front, absorbs 46.2 by direct transitions. With only the radiative loss of a perfect absorber with that gap, a film's efficiency would be 22.9%.", "Spin–orbit coupling, which is left out, narrows the least direct gap by 0.32 eV, and may move the onsets by as much. The absorption at 589 nm could then be much stronger. A solar cell's efficiency could be far from this one.", "Spin–orbit coupling may invert these bands, which would make this spectrum's edge false."]}, "run_times": {"this_property": ["HSE06 single point with band energies (6 atoms, 80 k-points, bands at 2 k-points): 59 s on 16 vCPUs (Intel Xeon).", "r²SCAN+rVV10 single point with independent-particle optics, 2 runs (6 atoms, 160 k-points): 40 s (1 k-point for the optics, 9 empty bands) and 27 min (38 empty bands, k·p interpolation between the k-points) on 4 vCPUs (Intel Xeon).", "Together these used 2.1 vCPU-hours."]}}